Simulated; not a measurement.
{"fragment": "SiHCl2", "formula": "SiHCl2", "covered_by": "CH3*, 6 in the cell, or 4.8 a nm²", "face": "tetragonal WSi₂(112)", "about": "Part of a network of reactions for the thermal atomic layer deposition of WSi2 on itself. The slab was cut from the crystal at rev-vdW-DF2's lattice (a = 3.226, c = 7.858 Å), and is 8.4 Å thick, with its lowest 57% of atoms held and Si outermost. In rev-vdW-DF2 it had the lowest surface energy of 19 endings of 9 low-index faces that aren't polar, each in its smallest cell, at chemical potentials midway between those of the film's equilibria with its two neighbouring solids. In rev-vdW-DF2's tests of this slab with Cl, CO and an adatom, a finer k-mesh than the energies' moved an energy of adsorption by up to 0.005 eV (0.3%), a wider cell (where the site was the same) by 0.04 eV (2.4%), and more held layers by 0.09 eV (5.5%), where the percentages are of those energies' mean size. Its outer atoms shift off their symmetric places, in patterns that lie within 0.02 eV a cell of one another. The film is taken to be this form of the crystal, though it may grow in another, or be amorphous.", "method": "Plane-wave PAW DFT in our DFT code. rev-vdW-DF2 made the structures and vibrations, from starts that learned potentials proposed, and r²SCAN+rVV10, optB88-vdW and RPBE are single points on those structures. optB88-vdW is close kin to rev-vdW-DF2, so their agreement shows little. RPBE has no dispersion, so it binds large fragments too weakly, to the slab and to each other. A star marks what is adsorbed. Energies are electronic, with no zero-point energy unless they say so. PET-MAD ran with D3 dispersion. The slab is W24Si60, with its lowest 48 atoms held, in a cell of 1.24 nm² by 25 Å, with a dipole correction. Its k-mesh is 2×2 shifted for structures and 3×3 for energies, which are extrapolated from a Gaussian smearing of 0.2 eV. Each energy had a search for lower electronic states. rev-vdW-DF2's also tested for a magnet, and the other methods have spin only where it found one. In a bond or a structure the slab's atoms are marked (s) and the layer's (l), and z is from the slab's highest atom under the layer alone. Atoms count as bonded within 1.22 times the sum of their covalent radii plus 0.1 Å, and hollows of different stacking aren't told apart. Wavenumbers are with the slab held still, so by the reduced mass the stretch of a bond to one of its atoms is too low, by up to about half where that atom is much the lighter. The layer is held still too, so the stretch of a heavy atom's bond to one of its light atoms can be several times too low. The layer's copies are spectators, and whatever the equation names is added to them. Every structure has that same count, which stay whole on the slab but are arranged anew, and its energy is taken against the layer alone, as its own search arranged it, which needn't be the lowest way. What is added can squeeze the spectators into the rest of a small cell, which can cost more than on a wide face at this coverage. Only a metal atom that is added, bare or in a complex, may bond to spectators, and not if one of its ligands is their like. Any other bond to one counts as another species, and so as another step. Whether such a layer would form, or last at a process's temperature, isn't tested here.", "the_layer_alone_in_rev-vdW-DF2": {"copies_by_their_bonds": {"C to 1 Si": 6}}, "known_errors": ["Against 9 binding energies of H, O and small molecules on Ru, Rh and Ir, derived from measurements, the mean absolute error was 0.33 eV (29% of the mean size) in rev-vdW-DF2, 0.49 (43%) in r²SCAN+rVV10, 0.33 (29%) in optB88-vdW and 0.29 (25%) in RPBE. In rev-vdW-DF2, all of them were too strong. RPBE's error is mostly that of NH₃ and two alkanes, which it binds too weakly or not at all. In rev-vdW-DF2, 7 differences between them of over 0.2 eV (0.61 on average) were 25% off, and 100% had the right sign. So rev-vdW-DF2 missed our pass mark (0.2 eV and 25%, with differences under 50% off and 85% right in sign). Trends between faces are barely tested. No measured case had a halogen, a precursor or a large ligand, or was on Mo or a compound.", "That check is of clean faces. Among spectators only two values were checked, water's binding among O on Ru and CO's barrier to burning among O on Rh (with 0.44 of a layer, against the measured 0.5), and the mean absolute error was 0.18 eV (20% of the mean size) in rev-vdW-DF2, 0.33 (37%) in r²SCAN+rVV10, 0.18 (21%) in optB88-vdW and 0.27 (30%) in RPBE. These are too few for a pass.", "A lower arrangement may exist. A fragment that is no step's reactant has seldom had such a start.", "Of 161 random states and tops on covered faces, a search twice as long from another seed found one lower by over 0.1 eV for 29 (18%), by 1.12 eV at most, and only a higher one for 25. It found one for 1 of the 2 that had none.", "In 14 random cases with no spin in the narrower cells, VASP's r²SCAN+rVV10 gave the saddles' heights over their two ends within 0.008 eV of this program's on average (1.0% of their mean size), and 0.04 eV at worst."], "search": "The learned potential PET-MAD relaxed 68 starts, and then 32 changes to the lowest. Some were set aside, as a spectator rose out of contact with the slab (12 starts); it broke up (6 starts). Another learned potential relaxed the lowest again. DFT relaxed 2 of the proposed structures.", "reaction": "2 HCl(g) + SiH4(g) → SiHCl2* + 2.5 H2(g)", "its_energy_eV": {"covered": {"rev-vdW-DF2": -1.8, "r²SCAN+rVV10": -1.9, "optB88-vdW": -1.95, "RPBE": -0.2, "range": "1.75 eV, 120% of their mean size (0.15 eV without RPBE)", "signs": "agree"}, "clean": {"rev-vdW-DF2": -2.65, "r²SCAN+rVV10": -2.79, "optB88-vdW": -2.75, "RPBE": -1.94}}, "rise_from_the_clean_face_eV": {"rev-vdW-DF2": 0.85, "r²SCAN+rVV10": 0.89, "optB88-vdW": 0.8, "RPBE": 1.75, "range": "0.95 eV, 89% of their mean size (0.09 eV without RPBE)", "signs": "agree"}, "in_rev-vdW-DF2": {"bonded": "Si to 1 Si and 1 W", "bonded_on_the_clean_face": "Si to 1 Si", "bonds_to_the_slab_Å": {"Si2–W(s)": [2.56], "Si2–Si(s)": [2.8]}, "own_bonds_Å": {"Cl1–Si2": 2.14, "Si2–H3": 1.5, "Si2–Cl4": 2.14}, "bader_charge_e": -0.41, "bader_charges_e": {"Cl1": -0.75, "Si2": 1.72, "H3": -0.65, "Cl4": -0.74}, "work_function_eV": {"the_layer_alone": 4.12, "with_it": 4.63}, "wavenumbers_cm-1": "57 77 89 114 128 203 263 428 440 726 800 2064", "to_the_nearest_spectators_Å": ["Cl1–H(l) 2.67", "Cl1–H(l) 2.67", "Cl4–H(l) 2.89"], "structure_Å": "Cl1 0.00 0.00 2.43; Si2 -1.27 1.21 1.20; H3 -2.59 0.56 1.48; Cl4 -1.53 2.94 2.43; W(s) -0.47 1.51 -1.22; Si(s) -1.43 -0.92 -0.62; H(l) 1.42 2.26 2.48; H(l) 1.27 -2.34 2.24; H(l) -4.38 3.37 2.40"}, "doubts": ["Some of these results are doubtful; see the notes after them."], "notes_on_the_results": {"doubts": ["SiHCl2*, with the layer, moves an atom of the slab by about 1.02 Å, so it doesn't simply lie on the face as that was cut.", "In rev-vdW-DF2 1 of 5 starts of SiHCl2* on the clean face didn't stay as they were. The lowest of those became SiCl2* + H*, 0.32 eV below the given state, which may be short-lived."]}, "run_times": ["a search for a fragment's layers with the learned potential PET-MAD (156 atoms): 7,983 s on 16 vCPUs (AMD EPYC).", "anneals by molecular dynamics, and relaxations with a learned potential, and not DFT (108 atoms): 103 s on one shared H100.", "relaxations with a learned potential, and not DFT, 2 runs (108 to 112 atoms): 1 s each on one shared H100.", "rev-vdW-DF2 relaxation of a slab in our DFT code, 4 runs (108 to 112 atoms): 97 to 357 s each on 16 vCPUs (AMD EPYC, Intel Xeon).", "rev-vdW-DF2 single point on a slab in our DFT code, with a search for lower electronic states, 3 runs (108 to 112 atoms): 27 to 310 s each on 16 vCPUs (AMD EPYC, Intel Xeon).", "a search for a fragment's poses with the learned potential PET-MAD (88 atoms): 432 s on 16 vCPUs (AMD EPYC).", "a search for a fragment's poses among spectators with the learned potential PET-MAD (112 atoms): 382 s on 16 vCPUs (AMD EPYC).", "r²SCAN+rVV10 single point on a slab in our DFT code, with a search for lower electronic states, 2 runs (108 to 112 atoms): 107 to 169 s each on 16 vCPUs (AMD EPYC).", "optB88-vdW single point on a slab in our DFT code, with a search for lower electronic states, 2 runs (108 to 112 atoms): 63 to 217 s each on 16 vCPUs (AMD EPYC, Intel Xeon).", "RPBE single point on a slab in our DFT code, with a search for lower electronic states, 2 runs (108 to 112 atoms): 38 to 45 s each on 16 vCPUs (AMD EPYC).", "rev-vdW-DF2 force constants of an adsorbate by finite differences in our DFT code (112 atoms): 287 s on 16 vCPUs (AMD EPYC)."]}